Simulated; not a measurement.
{"formula": "Ho5Ni2Sb", "space_group": "I4/mcm", "property": "orbital make-up of the electronic states", "method": {"name": "r²SCAN, with Löwdin's projections of the states", "program": "our DFT code", "known_error": "In our tests on 61 crystals, our DFT code and VASP agreed within 0.05 eV on a centre and 1 point on a share nine times in ten, but another choice of orbitals often changes a share by 10 to 60% of itself, and typically moves a centre by 0.1 eV, or by 0.3 for an early metal's d and 0.7 for a metal's p."}, "notes": ["Our DFT code projects the states on free atoms' orbitals, made orthogonal by Löwdin's method, and our own script averages over energy, so counts and shares are approximate.", "A shell's centre is the mean energy of the middle 80% of its filled states, over all its element's atoms, and its marks are the means around their 10% and 90% points. Its count includes its share of the bonds, so a formally empty shell has one too.", "Energies are from the Fermi level, and states are counted down to −12 eV, or −17 for Ho 5d, Sb 5s and Sb 5p. A shell may have gaps between its marks, so its centre is a mean and needn't be a level. Weight in a distant band can pull a mark far out, and the centre too.", "Densities of states are of both spins, and are converged to about 5%, except beside narrow peaks and in dips. Those at the Fermi level are averaged over about 0.1 eV, so beside a steep edge they take in its tail.", "The rest of the states lies in shells that aren't named, such as most elements' outer s, or in no orbital, as between the atoms. Most metals' empty p shells aren't projected on, so their neighbours' counts and shares take in part of that weight.", "The d shell of Ho is wide enough to take in part of the neighbours' states, so its weight in the filled states and at the Fermi level can be too high.", "These states are calculated without spin–orbit coupling, which would split Sb 5p.", "The remaining notes are on the crystal's structure and ground state.", "Ho is calculated as trivalent, with its 4f electrons held in the core, so their moment and levels are left out. Its PAW file is pslibrary's, regenerated with an added f projector that was set by agreement with VASP.", "The ground state's values with spin–orbit coupling are our DFT code's without it, plus the changes that VASP finds in r²SCAN, since our DFT code can't add it with our PAW files that hold 4f electrons in the core."], "structure": {"cell": {"a": 7.58, "c": 13.132}, "sites": [["Ho", "4c", 0, 0, 0], ["Ho", "16l", 0.1564, 0.6564, 0.136], ["Ni", "8h", 0.3691, 0.8691, 0], ["Sb", "4a", 0, 0, 0.25]], "relaxed_in": "r²SCAN", "starting_structure": "a measured one from the Crystallography Open Database"}, "values": {"filled_shells": {"Ho 5d": {"electrons_per_atom": 2.2, "centre_eV": -1.83, "lower_mark_eV": -4.1, "upper_mark_eV": -0.2}, "Ni 3d": {"electrons_per_atom": 8.8, "centre_eV": -1.99, "lower_mark_eV": -2.5, "upper_mark_eV": -1.4}, "Sb 5s": {"electrons_per_atom": 1.5, "centre_eV": -9.97, "lower_mark_eV": -10.1, "upper_mark_eV": -8.2}, "Sb 5p": {"electrons_per_atom": 3.8, "centre_eV": -3.21, "lower_mark_eV": -4.5, "upper_mark_eV": -1.3}}, "states_at_the_fermi_level_per_eV_per_atom": 0.76, "mean_states_per_eV_per_atom_in_ranges_from_the_fermi_level": {"−1.5 to 0 eV": 0.66, "−0.3 to 0 eV": 0.87, "0 to 0.3 eV": 0.76, "0 to 1.5 eV": 1.03}, "shares_at_the_fermi_level_percent": {"Ho 5d": 70, "Ni 3d": 11, "Sb 5p": 2, "the rest": 16}, "states_at_the_fermi_level_per_eV_per_atom_of_its_element": {"Ho 5d": 0.85, "Ni 3d": 0.34, "Sb 5s": 0.025, "Sb 5p": 0.13}}, "ground_state": {"method": "r²SCAN", "program": "our DFT code", "energy_above_hull_meV_per_atom": 9, "magnetic_order_without_4f_moments": "none"}, "notes_on_the_results": {"notes": ["Within 1.5 eV of the Fermi level the density of states, per eV and atom and averaged over about 0.1 eV, is highest (1.56) at +1.35 eV. Within 1.5 eV of the Fermi level it is lowest (0.31) at −1.40 eV."]}, "run_times": {"this_property": ["Our DFT code, r²SCAN single point with density of states (16 atoms, 6×6×6 k-mesh, 10×10×10 k-mesh for the density of states): 50 s on 16 vCPUs (AMD EPYC)."]}}